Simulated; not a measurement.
{"material": "monolayer SnSe₂ on Ta(100)", "family": "contacts to monolayer semiconductors", "design": {"channel": "SnSe2", "contact": "Ta", "face": "(100)"}, "system": "monolayer SnSe₂ on Ta(100)", "channel": "SnSe₂", "contact": "Ta", "contact_structure": "bcc", "contact_face": "(100)", "method": "One unstrained sheet on a slab of the contact, relaxed in r²SCAN+rVV10 by our DFT code, with 0.1 eV of Gaussian smearing, from a structure that the learned potential PET-MAD had chosen and relaxed. The free sheet's HSE06 band edges, with spin–orbit shifts from r²SCAN in VASP, are placed by the electrostatic potential at the sheet's innermost atoms. The values are the cells' weighted mean.", "check_against_measurements": {"summary": "Against published spectra of 18 monolayers on clean conductors (such as those of Bruix et al.), hole barriers were 0.20 eV off (root mean square, and 0.64 at worst), and the change from one channel to another 0.13 eV off, while three monolayer transistors' electron barriers (Xing et al. and Liu et al.) were 0.16 to 0.63 eV under the calculated ones. The change from one contact to another is much less sure: in those spectra it was 0.23 eV off, no better than predicting no change (0.20), and in devices, mostly of thicker flakes that were calculated as one sheet, it was 0.34 eV off against 0.42, a gain that rests on one laboratory's series, with only 5 of 14 large calculated changes measured at half their size or more. One more measured contact gave no result, as its relaxation didn't settle. A later comparison, with one spectrum each of MoSSe, WSSe, PtTe₂, phosphorene, arsenene and PbI₂ (such as that of Sakano et al.), was worse: their hole barriers were 0.38 eV off (0.73 for phosphorene), and a change of channel 0.41 eV, against 0.73 for predicting none. Beyond those, only the dichalcogenides of Mo and W, PtSe₂, InSe and GaSe were compared. The other properties, the metallic compounds and most of the other contacts weren't.", "properties": {"electron barrier": {"bar": "missed, with an error of 0.23 eV in a change of contact in spectra, against 0.20 for predicting no change, though it met the bar in devices and, over all the spectra, for a change of channel", "least_change_taken_as_resolved": "0.45 eV"}, "hole barrier": {"bar": "missed, with an error of 0.23 eV in a change of contact in spectra, against 0.20 for predicting no change, though it met the bar in devices and, over all the spectra, for a change of channel", "least_change_taken_as_resolved": "0.45 eV"}}, "failed": {"a barrier's change between two contacts, against spectra": "an error in a change of 0.23 eV, against a bar of 0.40 and 0.20 for predicting no change, though it beat that against devices"}}, "limits": "This is an ideal, clean and static contact to an undoped sheet, unlike a metal that is evaporated straight onto one. The free sheet's edges are moved rigidly, which leaves out the contact's screening of the gap and the mixing of their states. Barriers read from transistors can be far lower. Only pure Fe, Co and Ni have spin, and no charge density wave is looked for, though a contact's free top layer can relax into one. The sheet can shift one thin slab's work function by up to about 0.3 eV.", "caution": "Some of these results are doubtful; see the notes after them.", "definitions": "The electron barrier is the sheet's conduction edge less the Fermi level, and the hole barrier the Fermi level less its valence edge. The spacing is between the two facing planes of atoms. The work of separation parts the two without letting either relax.", "free_sheet": {"structure": "1T", "lattice_A": [3.816, 3.816], "ionisation_energy_eV": 6.482, "electron_affinity_eV": 5.047}, "values": {"electron_barrier_eV": 0.288, "hole_barrier_eV": 1.147, "work_function_of_slab_underside_eV": 3.862, "vacuum_level_change_on_adding_sheet_eV": 1.462, "rigid_work_of_separation_J_per_m2": 7.041, "spacing_between_outer_planes_A": 1.418}, "cells": [{"contact_thickness": "5 planes", "contact_strains": [0.0131, 0.0027], "area_A2": 88.29, "weight": 0.5, "values": {"electron_barrier_eV": 0.324, "hole_barrier_eV": 1.111, "work_function_of_slab_underside_eV": 3.855, "vacuum_level_change_on_adding_sheet_eV": 1.489, "rigid_work_of_separation_J_per_m2": 7.152, "spacing_between_outer_planes_A": 1.36}, "largest_force_eV_per_A": 0.018, "structure_from_learned_potential": {"cell_A": [[0.0, 6.61, 0.0], [-13.357, -3.305, 0.0], [0.0, 0.0, 26.894]], "symbols": ["Sn", "Se", "Se", "Sn", "Se", "Se", "Sn", "Se", "Se", "Sn", "Se", "Se", "Sn", "Se", "Se", "Sn", "Se", "Se", "Sn", "Se", "Se", "Ta", "Ta", "Ta", "Ta", "Ta", "Ta", "Ta", "Ta", "Ta", "Ta", "Ta", "Ta", "Ta", "Ta", "Ta", "Ta", "Ta", "Ta", "Ta", "Ta", "Ta", "Ta", "Ta", "Ta", "Ta", "Ta", "Ta", "Ta", "Ta", "Ta", "Ta", "Ta", "Ta", "Ta", "Ta", "Ta", "Ta", "Ta", "Ta", "Ta"], "positions_A": [[-16.75, 4.29, 17.767], [-16.744, 6.509, 19.32], [-15.005, 4.958, 14.556], [-12.77, 4.334, 18.179], [-12.985, 6.452, 19.814], [-11.663, 4.962, 14.599], [-14.681, 7.495, 17.909], [-14.88, 9.759, 19.338], [-11.811, 8.269, 14.55], [-9.114, 4.238, 18.363], [-9.08, 6.46, 19.87], [-8.219, 4.966, 14.553], [-11.023, 7.563, 18.363], [-11.056, 9.769, 19.894], [-8.369, 8.269, 14.591], [-5.464, 4.194, 17.929], [-5.248, 6.456, 19.363], [-3.371, 4.973, 15.477], [-7.344, 7.644, 18.185], [-7.155, 9.757, 19.834], [-5.028, 8.266, 14.547], [-0.026, 0.015, 13.276], [-3.337, -0.093, 13.441], [-6.65, 0.016, 13.273], [-10.017, 0.005, 13.357], [-0.026, 3.298, 13.282], [-3.335, 3.403, 13.458], [-6.65, 3.303, 13.281], [-10.017, 3.311, 13.357], [-1.68, 4.958, 11.756], [-4.996, 4.958, 11.752], [-8.348, -1.65, 11.719], [-11.72, -1.649, 11.746], [-1.708, 1.655, 11.715], [-4.969, 1.657, 11.713], [-8.314, 1.656, 11.743], [-11.685, 1.655, 11.718], [-3.339, 3.305, 10.095], [-6.678, 3.305, 10.095], [-10.018, 3.305, 10.095], [0.0, 0.0, 10.095], [-3.339, 0.0, 10.095], [-6.678, 0.0, 10.095], [-10.018, 0.0, 10.095], [0.0, 3.305, 10.095], [-5.009, 1.652, 8.416], [-8.348, 1.652, 8.416], [-11.687, 1.652, 8.416], [-1.67, 4.957, 8.416], [-5.009, 4.957, 8.416], [-8.348, -1.652, 8.416], [-11.687, -1.652, 8.416], [-1.67, 1.652, 8.416], [-6.678, 0.0, 7.0], [-10.018, 0.0, 7.0], [0.0, 3.305, 7.0], [-3.339, 3.305, 7.0], [-6.678, 3.305, 7.0], [-10.018, 3.305, 7.0], [0.0, 0.0, 7.0], [-3.339, 0.0, 7.0]]}, "structure_after_dft": {"cell_A": [[0.0, 6.61, 0.0], [-13.357, -3.305, 0.0], [0.0, 0.0, 26.894]], "symbols": ["Sn", "Se", "Se", "Sn", "Se", "Se", "Sn", "Se", "Se", "Sn", "Se", "Se", "Sn", "Se", "Se", "Sn", "Se", "Se", "Sn", "Se", "Se", "Ta", "Ta", "Ta", "Ta", "Ta", "Ta", "Ta", "Ta", "Ta", "Ta", "Ta", "Ta", "Ta", "Ta", "Ta", "Ta", "Ta", "Ta", "Ta", "Ta", "Ta", "Ta", "Ta", "Ta", "Ta", "Ta", "Ta", "Ta", "Ta", "Ta", "Ta", "Ta", "Ta", "Ta", "Ta", "Ta", "Ta", "Ta", "Ta", "Ta"], "positions_A": [[-16.726, 4.258, 17.772], [-16.731, 6.506, 19.279], [-15.009, 4.958, 14.604], [-12.815, 4.261, 18.108], [-12.939, 6.388, 19.747], [-11.68, 4.97, 14.584], [-14.648, 7.475, 17.859], [-14.872, 9.705, 19.367], [-11.811, 8.275, 14.577], [-9.112, 4.183, 18.242], [-9.064, 6.393, 19.78], [-8.225, 4.97, 14.576], [-10.999, 7.485, 18.249], [-11.041, 9.7, 19.778], [-8.356, 8.275, 14.583], [-5.45, 4.168, 17.848], [-5.233, 6.399, 19.356], [-3.355, 4.96, 15.503], [-7.295, 7.563, 18.102], [-7.166, 9.695, 19.731], [-5.029, 8.264, 14.603], [-0.046, -0.008, 13.287], [-3.341, -0.099, 13.472], [-6.634, -0.008, 13.287], [-10.017, 0.011, 13.377], [-0.046, 3.329, 13.297], [-3.339, 3.397, 13.482], [-6.635, 3.329, 13.293], [-10.021, 3.317, 13.374], [-1.69, 4.959, 11.763], [-4.99, 4.958, 11.762], [-8.343, -1.648, 11.725], [-11.71, -1.647, 11.743], [-1.699, 1.656, 11.73], [-4.981, 1.656, 11.729], [-8.327, 1.658, 11.742], [-11.693, 1.657, 11.725], [-3.339, 3.305, 10.103], [-6.678, 3.305, 10.103], [-10.018, 3.305, 10.103], [0.0, 0.0, 10.103], [-3.339, 0.0, 10.103], [-6.678, 0.0, 10.103], [-10.018, 0.0, 10.103], [0.0, 3.305, 10.103], [-5.009, 1.652, 8.45], [-8.348, 1.652, 8.45], [-11.687, 1.652, 8.45], [-1.67, 4.957, 8.45], [-5.009, 4.957, 8.45], [-8.348, -1.652, 8.45], [-11.687, -1.652, 8.45], [-1.67, 1.652, 8.45], [-6.678, 0.0, 7.04], [-10.018, 0.0, 7.04], [0.0, 3.305, 7.04], [-3.339, 3.305, 7.04], [-6.678, 3.305, 7.04], [-10.018, 3.305, 7.04], [0.0, 0.0, 7.04], [-3.339, 0.0, 7.04]]}}, {"contact_thickness": "6 planes", "contact_strains": [0.0131, 0.0027], "area_A2": 88.29, "weight": 0.5, "values": {"electron_barrier_eV": 0.253, "hole_barrier_eV": 1.182, "work_function_of_slab_underside_eV": 3.868, "vacuum_level_change_on_adding_sheet_eV": 1.436, "rigid_work_of_separation_J_per_m2": 6.929, "spacing_between_outer_planes_A": 1.476}, "largest_force_eV_per_A": 0.021, "structure_from_learned_potential": {"cell_A": [[0.0, 6.61, 0.0], [-13.357, -3.305, 0.0], [0.0, 0.0, 28.717]], "symbols": ["Sn", "Se", "Se", "Sn", "Se", "Se", "Sn", "Se", "Se", "Sn", "Se", "Se", "Sn", "Se", "Se", "Sn", "Se", "Se", "Sn", "Se", "Se", "Ta", "Ta", "Ta", "Ta", "Ta", "Ta", "Ta", "Ta", "Ta", "Ta", "Ta", "Ta", "Ta", "Ta", "Ta", "Ta", "Ta", "Ta", "Ta", "Ta", "Ta", "Ta", "Ta", "Ta", "Ta", "Ta", "Ta", "Ta", "Ta", "Ta", "Ta", "Ta", "Ta", "Ta", "Ta", "Ta", "Ta", "Ta", "Ta", "Ta", "Ta", "Ta", "Ta", "Ta", "Ta", "Ta", "Ta", "Ta"], "positions_A": [[-12.912, 1.398, 19.352], [-13.235, 3.615, 20.834], [-11.642, 1.657, 16.163], [-9.233, 1.457, 20.118], [-9.379, 3.606, 21.717], [-8.22, 1.656, 16.216], [-10.984, 4.693, 19.788], [-11.371, 6.907, 21.286], [-8.474, 4.961, 16.214], [-5.778, 1.392, 19.791], [-5.397, 3.598, 21.304], [-3.654, 1.661, 17.08], [-7.528, 4.757, 20.124], [-7.388, 6.912, 21.714], [-5.052, 4.964, 16.152], [-1.705, 1.418, 19.14], [-1.704, 3.61, 20.575], [0.273, 1.662, 17.092], [-3.86, 4.695, 19.364], [-3.53, 6.918, 20.837], [-1.669, 4.964, 16.255], [-0.007, 0.073, 15.071], [-3.328, 0.069, 15.065], [-6.676, -0.007, 14.934], [-10.022, 0.017, 14.936], [-0.012, 3.235, 15.069], [-3.324, 3.239, 15.064], [-6.676, 3.322, 14.934], [-10.021, 3.296, 14.932], [-1.668, 4.96, 13.38], [-4.969, 4.959, 13.334], [-8.322, -1.649, 13.362], [-11.689, -1.651, 13.393], [-1.669, 1.653, 13.402], [-5.005, 1.654, 13.391], [-8.376, 1.655, 13.366], [-11.727, 1.654, 13.338], [-3.339, 3.305, 11.781], [-6.678, 3.305, 11.781], [-10.018, 3.305, 11.781], [0.0, 0.0, 11.781], [-3.339, 0.0, 11.781], [-6.678, 0.0, 11.781], [-10.018, 0.0, 11.781], [0.0, 3.305, 11.781], [-5.009, 1.652, 10.074], [-8.348, 1.652, 10.074], [-11.687, 1.652, 10.074], [-1.67, 4.957, 10.074], [-5.009, 4.957, 10.074], [-8.348, -1.652, 10.074], [-11.687, -1.652, 10.074], [-1.67, 1.652, 10.074], [-6.678, 0.0, 8.419], [-10.018, 0.0, 8.419], [0.0, 3.305, 8.419], [-3.339, 3.305, 8.419], [-6.678, 3.305, 8.419], [-10.018, 3.305, 8.419], [0.0, 0.0, 8.419], [-3.339, 0.0, 8.419], [-8.348, -1.652, 7.0], [-11.687, -1.652, 7.0], [-1.67, 1.652, 7.0], [-5.009, 1.652, 7.0], [-8.348, 1.652, 7.0], [-11.687, 1.652, 7.0], [-1.67, 4.957, 7.0], [-5.009, 4.957, 7.0]]}, "structure_after_dft": {"cell_A": [[0.0, 6.61, 0.0], [-13.357, -3.305, 0.0], [0.0, 0.0, 28.717]], "symbols": ["Sn", "Se", "Se", "Sn", "Se", "Se", "Sn", "Se", "Se", "Sn", "Se", "Se", "Sn", "Se", "Se", "Sn", "Se", "Se", "Sn", "Se", "Se", "Ta", "Ta", "Ta", "Ta", "Ta", "Ta", "Ta", "Ta", "Ta", "Ta", "Ta", "Ta", "Ta", "Ta", "Ta", "Ta", "Ta", "Ta", "Ta", "Ta", "Ta", "Ta", "Ta", "Ta", "Ta", "Ta", "Ta", "Ta", "Ta", "Ta", "Ta", "Ta", "Ta", "Ta", "Ta", "Ta", "Ta", "Ta", "Ta", "Ta", "Ta", "Ta", "Ta", "Ta", "Ta", "Ta", "Ta", "Ta"], "positions_A": [[-12.955, 1.354, 19.372], [-13.187, 3.598, 20.836], [-11.636, 1.654, 16.199], [-9.251, 1.427, 20.018], [-9.332, 3.571, 21.631], [-8.218, 1.657, 16.212], [-10.962, 4.657, 19.705], [-11.339, 6.856, 21.245], [-8.48, 4.962, 16.211], [-5.78, 1.354, 19.712], [-5.405, 3.552, 21.254], [-3.666, 1.66, 17.06], [-7.494, 4.73, 20.022], [-7.415, 6.878, 21.63], [-5.062, 4.96, 16.195], [-1.696, 1.369, 19.158], [-1.692, 3.545, 20.669], [0.29, 1.661, 17.072], [-3.79, 4.66, 19.38], [-3.557, 6.902, 20.843], [-1.671, 4.982, 16.304], [-0.018, 0.072, 15.054], [-3.319, 0.071, 15.048], [-6.665, 0.007, 14.926], [-10.034, 0.002, 14.926], [-0.033, 3.245, 15.057], [-3.307, 3.248, 15.052], [-6.665, 3.306, 14.925], [-10.034, 3.312, 14.927], [-1.669, 4.962, 13.365], [-4.981, 4.959, 13.34], [-8.345, -1.652, 13.346], [-11.712, -1.649, 13.392], [-1.669, 1.655, 13.392], [-4.984, 1.655, 13.391], [-8.352, 1.654, 13.347], [-11.716, 1.654, 13.341], [-3.339, 3.305, 11.782], [-6.678, 3.305, 11.782], [-10.018, 3.305, 11.782], [0.0, 0.0, 11.782], [-3.339, 0.0, 11.782], [-6.678, 0.0, 11.782], [-10.018, 0.0, 11.782], [0.0, 3.305, 11.782], [-5.009, 1.652, 10.082], [-8.348, 1.652, 10.082], [-11.687, 1.652, 10.082], [-1.67, 4.957, 10.082], [-5.009, 4.957, 10.082], [-8.348, -1.652, 10.082], [-11.687, -1.652, 10.082], [-1.67, 1.652, 10.082], [-6.678, 0.0, 8.447], [-10.018, 0.0, 8.447], [0.0, 3.305, 8.447], [-3.339, 3.305, 8.447], [-6.678, 3.305, 8.447], [-10.018, 3.305, 8.447], [0.0, 0.0, 8.447], [-3.339, 0.0, 8.447], [-8.348, -1.652, 7.032], [-11.687, -1.652, 7.032], [-1.67, 1.652, 7.032], [-5.009, 1.652, 7.032], [-8.348, 1.652, 7.032], [-11.687, 1.652, 7.032], [-1.67, 4.957, 7.032], [-5.009, 4.957, 7.032]]}}], "notes_on_the_results": {"notes": ["in the first cell, the atoms of the sheet's lowest plane lie from 1.22 to 2.14 Å over the contact's top plane, and the barriers are means over places that differ by up to 0.06 eV", "in the second cell, the atoms of the sheet's lowest plane lie from 1.21 to 2.08 Å over the contact's top plane, and the barriers are means over places that differ by up to 0.32 eV", "in the slab's own method the sheet's conduction edge lies at +0.10 eV from the Fermi level, so with 0.1 eV of smearing electrons enter that band and hold the Fermi level there; the electron barrier uses HSE06's edge with its spin–orbit shift, which lies at +0.19 eV from that one", "a bond in the sheet has changed by over 10%, so the barriers only say where the free sheet's edges would lie"]}, "run_times": ["starting structure from the learned potential PET-MAD, 2 runs (61 to 69 atoms): 48 to 103 s each on 16 vCPUs (AMD EPYC, Intel Xeon).", "r²SCAN+rVV10 relaxation in our DFT code, 2 runs (61 to 69 atoms): 636 to 661 s each on 16 vCPUs (Intel Xeon).", "r²SCAN+rVV10 single point in our DFT code (61 atoms): 127 s on 16 vCPUs (AMD EPYC).", "r²SCAN+rVV10 single points on the whole and its two parts in our DFT code, 2 runs (61 to 69 atoms): 178 to 474 s each on 16 vCPUs (AMD EPYC, Intel Xeon).", "r²SCAN+rVV10 single point in our DFT code (69 atoms): 76 s on 60 vCPUs (AMD EPYC)."]}